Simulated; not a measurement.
{"formula": "Y4N2S3", "space_group": "Pnnm", "property": "point defect", "of": {"defect": "P on S's site", "site": ["S", "4g", 0.2974, 0.7972, 0]}, "method": {"name": "HSE06 supercell at one k-point, with the atoms held where r²SCAN left them after a search in PBEsol, and corrected for its size", "program": "VASP 6.6.1, with our DFT code for the band gap and the permittivities, and pydefect 0.10.1 for the correction"}, "notes": ["VASP then ran HSE06 on six of the defect's structures and on the perfect cell, with the atoms held. Those are the states that were stable in r²SCAN or might become so, and the hybrid hasn't tested any other charge. The valence-band top is the perfect cell's highest level, moved by r²SCAN's step from its k-point to the true top, and the gap of 2.1 eV is HSE06's by our DFT code.", "The remaining notes are on the crystal's structure and ground state.", "The gap in r²SCAN is typically 20 to 30% too narrow, by our tests."], "caution": "Some of these results are doubtful; see the notes after them.", "structure": {"cell": {"a": 6.567, "b": 14.654, "c": 3.807}, "sites": [["Y", "4g", 0.213, 0.4366, 0], ["Y", "4g", 0.2849, 0.1552, 0], ["N", "4g", 0.1231, 0.5835, 0], ["S", "2a", 0, 0, 0], ["S", "4g", 0.2974, 0.7972, 0]], "relaxed_in": "r²SCAN", "starting_structure": "a calculated one from the Materials Project"}, "values": {"host_band_gap_eV": 2.13, "stable_charges": [3, -1], "further_charges_may_be_stable": true, "transition_levels": [{"charges": "+3/-1", "above_valence_band_eV": 1.03, "below_conduction_band_eV": 1.1}]}, "ground_state": {"method": "r²SCAN", "program": "our DFT code", "energy_above_hull_meV_per_atom": 42, "magnetic_order": "none"}, "notes_on_the_results": {"notes": ["Charges from +3 to −1 were calculated, in a supercell of 72 atoms whose images lie 10.1 Å apart. There, at one mean-value k-point, away from Γ, VASP relaxed 21 defect structures with PBEsol, and then, with r²SCAN, the best at each charge that the defect held. A relaxation stops, often at its first step in the second functional, once it is predicted to gain under 4 meV more in the first or 8 meV in the second, and that gain is counted. One that runs out of steps may have up to 50 meV left. The size correction (after Kumagai and Oba) uses a static permittivity of 14.9 to 16.5 by axis. Of two sites it is on the one that is lowest at a charge of −1, by 0.02 eV in PBEsol. Its other charges were started only there, and on another site its levels may differ.", "As the Fermi level rises through the gap, the defect's charge goes from +3 to −1. (+3/−1) lies 1.03 eV above the valence-band top and 1.10 eV below the conduction-band bottom. It takes more than one electron at once (negative U), and there the charge +2 lies 0.95 eV higher, +1 lies 0.37 eV higher and 0 lies 0.45 eV higher.", "Counting from the valence-band top, the study from r²SCAN's energies, in the same gap, has (+3/−1) at 1.00 eV.", "At a charge of −1, it has 5 Y at 2.76 to 2.86 Å and 3 N at 3.35 to 3.47 Å, where S had 5 Y at 2.79 to 2.87 Å and 3 N at 3.35 Å. At a charge of +3, it has 2 N at 1.76 Å and 3 Y at 2.50 to 2.73 Å, where S had 5 Y at 2.79 to 2.87 Å and 3 N at 3.35 Å (of which 2 Y are now 3.95 Å away and 1 N is now 4.53 Å away), and lies 1.5 Å off the site, and one Y atom has moved 0.9 Å away from the defect's site.", "No charge more positive than +3 was calculated, though it may reach one, so a level may be missing. Only the nearest neighbours are listed, so longer bonds may be left out.", "The remaining notes are on the crystal's structure and ground state.", "The crystal lies 42 meV per atom above another structure of this formula, one from the Materials Project in space group C2/m."], "on_the_method": {"known_error": "Only two deep acceptors' levels were checked, which were 0.06 and 0.13 eV deeper than measured."}}, "run_times": {"this_property": ["Our DFT code, r²SCAN single point (18 atoms, 24 k-points): 20 s on 4 vCPUs (Intel Xeon).", "Our DFT code, HSE06 single point with band energies (18 atoms, 40 k-points, bands at 3 k-points): 3.3 min on 16 vCPUs (Intel Xeon).", "Our DFT code, r²SCAN single point with band energies (18 atoms, 64 k-points, bands at 4 k-points): 29 s on 4 vCPUs (Intel Xeon).", "Our DFT code, r²SCAN DFPT Γ-point phonons, permittivity and Born charges with their ground state (18 atoms, 40 k-points, further k-points of its own for the field's response): 53 s on 16 vCPUs (Intel Xeon).", "pydefect, finite-size charge corrections, 32 runs: 2 to 4 s each on 4 vCPUs, summing to 74 s.", "Its runs, timed or not, include those on the perfect crystal, and the semilocal search for the defect's structures."]}}